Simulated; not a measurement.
{"formula": "Ca2RhPd3Sb4", "space_group": "P-4m2", "property": "relaxed structure and formation energy", "method": {"name": "r²SCAN", "program": "dft", "known_error": "On compounds other than oxides and halides in our tests, it missed measured formation enthalpies by 0.06 eV per atom and volumes by 1.6% on average. Its competing phases and elements may have used any of our builds. Put on one zero, their energies agreed within 0.13 meV per atom in nine of ten, but about one magnetic run in fifty ended in another state."}, "notes": ["A learned potential took the relaxation's first steps, and DFT finished it. No distortion of lower symmetry was looked for, except any that an order of spins or orbitals brings, so the crystal may be unstable against one.", "The values with spin–orbit coupling rest on a further run, with no atom moved. All the others leave it out.", "The hull is built from a list of measured and predicted phases of these elements, in the same method. Most of those were relaxed by a learned potential and then loosely by DFT, which in a few left the potential's cell as it was.", "In our tests the cohesive energies of 22 transition metals missed by 0.4 eV per atom on average, and a compound carries its elements' errors in proportion.", "The states at the Fermi level are averaged over about 0.1 eV.", "A label such as Pd1 counts that element's sites, in the structure's order.", "Our list of phases has no other structure of this formula, so none was compared."], "structure": {"cell": {"a": 4.549, "c": 10.81}, "sites": [["Ca", "2g", 0, 0.5, 0.2372], ["Rh", "1a", 0, 0, 0], ["Pd", "1b", 0.5, 0.5, 0], ["Pd", "2g", 0, 0.5, 0.6359], ["Sb", "1c", 0.5, 0.5, 0.5], ["Sb", "1d", 0, 0, 0.5], ["Sb", "2g", 0, 0.5, 0.8753]], "relaxed_in": "r²SCAN", "before_relaxation": {"source": "a calculated one from the Alexandria database", "space_group": "P-4m2", "cell": {"a": 4.58, "c": 10.883}, "sites": [["Ca", "2g", 0, 0.5, 0.2345], ["Rh", "1a", 0, 0, 0], ["Pd", "1b", 0.5, 0.5, 0], ["Pd", "2g", 0, 0.5, 0.6369], ["Sb", "1c", 0.5, 0.5, 0.5], ["Sb", "1d", 0, 0, 0.5], ["Sb", "2g", 0, 0.5, 0.8757]]}}, "values": {"formation_energy_eV_per_atom": -0.728, "energy_above_hull_meV_per_atom": 79, "cohesive_energy_eV_per_atom": 3.94, "band_gap_eV": 0.0, "states_at_fermi_level_per_eV_per_atom": 0.54, "unenhanced_sommerfeld_coefficient_mJ_per_K2_per_mol_of_atoms": 1.26, "density_g_per_cm3": 7.34, "volume_Å3_per_atom": 22.37, "magnetic_order": "none", "formation_energy_with_spin_orbit_eV_per_atom": -0.722, "band_gap_with_spin_orbit_eV": 0.0, "states_at_fermi_level_with_spin_orbit_per_eV_per_atom": 0.54, "dimensions_of_bonding": 3, "is_polar": false, "nearest_neighbours_Å": {"Pd–Sb": 2.59, "Rh–Sb": 2.64, "Ca–Rh": 3.43}, "neighbours": {"Ca": "2 Rh at 3.43 Å, 6 Pd (2 at 3.43 and 4 at 3.50 Å) and 8 Sb (4 at 3.44 and 4 at 3.64 Å) [1 more Sb at 3.91 Å]", "Rh": "4 Sb at 2.64 Å, 4 Pd at 3.22 Å and 4 Ca at 3.43 Å", "Pd1": "4 Sb at 2.64 Å, 4 Rh at 3.22 Å and 4 Ca at 3.43 Å", "Pd2": "5 Sb (1 at 2.59 and 4 at 2.71 Å) and 4 Ca at 3.50 Å", "Sb1 and Sb2": "4 Pd at 2.71 Å, 4 Sb at 3.22 Å and 4 Ca at 3.64 Å [distorted cuboctahedron]", "Sb3": "3 Pd (1 at 2.59 and 2 at 2.64 Å), 2 Rh at 2.64 Å and 4 Ca at 3.44 Å [1 more Ca at 3.91 Å]"}, "lowest_mixture_of_other_formulas": [{"formula": "CaPdSb", "space_group": "Pnma", "share_of_atoms": 0.45, "formation_energy_eV_per_atom": -1.014, "structure_is_from": "the Materials Project"}, {"formula": "CaPd3Sb2", "space_group": "C2/m", "share_of_atoms": 0.3, "formation_energy_eV_per_atom": -0.744, "structure_is_from": "Alexandria"}, {"formula": "RhSb2", "space_group": "P2_1/c", "share_of_atoms": 0.15, "formation_energy_eV_per_atom": -0.505, "structure_is_from": "the Materials Project"}, {"formula": "RhSb", "space_group": "Pnma", "share_of_atoms": 0.1, "formation_energy_eV_per_atom": -0.524, "structure_is_from": "the Materials Project"}], "energy_above_that_mixture_meV_per_atom": 79}, "notes_on_the_results": {"notes": ["The formation energy is relative to fcc Ca, fcc Rh, fcc Pd (ferromagnetic in r²SCAN, unlike the real metal; the moments lower that metal by about 10 meV per Pd atom) and rhombohedral Sb.", "No lower state came from starting with parallel or opposed spins."]}, "run_times": {"relaxation_and_ground_state": ["The learned potential PET-MAD, first guess at the structure, which DFT may not use (10 atoms): 10 s on 4 vCPUs (AMD EPYC).", "r²SCAN single point, 8 runs: from 14 s (10 atoms, 144 k-points, light settings) to 54 s (20 atoms, 72 k-points, spin-polarised, light settings) on 4 vCPUs (AMD EPYC), summing to 4.2 min.", "r²SCAN single point (20 atoms, 72 k-points, spin-polarised, light settings): 16 s on 16 vCPUs (AMD EPYC).", "r²SCAN relaxation (10 atoms, 192 k-points, 5 steps): 15 s on 16 vCPUs (AMD EPYC).", "r²SCAN single point with band energies (10 atoms, 196 k-points, bands at 121 k-points): 17 s on 16 vCPUs (AMD EPYC).", "r²SCAN single point with density of states (10 atoms, 147 k-points, 1,176-point k-mesh for the density of states): 18 s on 16 vCPUs (AMD EPYC).", "r²SCAN+SOC single point with density of states (10 atoms, 147 k-points, 1,176-point k-mesh for the density of states): 53 s on 16 vCPUs (AMD EPYC).", "Together these used 49 vCPU-minutes."]}}